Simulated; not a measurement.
{"formula": "Li2CeSe2S", "space_group": "Cmmm", "property": "effective masses", "method": {"name": "r²SCAN without spin–orbit coupling or phonons, as the bare bands' conductivity masses, averaged over each edge's carriers at 300 K", "program": "The DFT code and BoltzTraP2 26.3.1"}, "notes": ["A carrier's mass is the harmonic mean over directions.", "The distance to the next band is the least at one k-point, among the states within 0.1 eV of the edge.", "A density-of-states mass gives the effective density of states at 300 K, and can lie under the conductivity mass where a band isn't parabolic.", "Values are capped at 50 mₑ. A heavier mass is only rough, and the interpolation's noise can make it far too light.", "Coordinates of k are in the reciprocal axes of the conventional cell.", "The remaining notes are on the crystal's structure and ground state.", "r²SCAN leaves the 4f electron of trivalent Ce at the Fermi level, which can make an insulator a metal. A partly filled 4f shell has several states in r²SCAN, and a calculation can end in one that is up to 0.1 eV per atom above the lowest."], "caution": "Some of these results are doubtful; see the notes after them.", "structure": {"cell": {"a": 5.507, "b": 12.441, "c": 4.188}, "sites": [["Li", "4i", 0, 0.1313, 0], ["Ce", "2c", 0.5, 0, 0.5], ["Se", "4i", 0, 0.348, 0], ["S", "2d", 0, 0, 0.5]], "relaxed_in": "r²SCAN", "starting_structure": "a calculated one, made by putting other elements into a structure from the Materials Project or the Crystallography Open Database and relaxing it with the learned potential PET-OMat"}, "values": {"electron_mass_mₑ": "over 50", "electron_masses_by_direction_mₑ": {"along a": 38, "along c": 48, "along b": "over 50"}, "electron_density_of_states_mass_mₑ": 35, "effective_density_of_conduction_states_at_300_K_per_cm3": 5.3e+21, "conduction_bottom_at": "zone-boundary point k = (0.5, 0.5, 0)", "distance_to_the_next_conduction_band_eV": 0.03, "hole_mass_mₑ": 0.8, "hole_masses_by_direction_mₑ": {"along a": 0.47, "along b": 0.8, "along c": 2.7}, "hole_density_of_states_mass_mₑ": 1.5, "effective_density_of_valence_states_at_300_K_per_cm3": 4.5e+19, "valence_top_at": "near k = (0.55, 0, 0)", "distance_to_the_next_valence_band_eV": 0.43}, "ground_state": {"method": "r²SCAN", "program": "dft", "energy_above_hull_meV_per_atom": 53, "magnetic_order": "none"}, "notes_on_the_results": {"notes": ["The conduction band comes within 0.02 eV of its bottom at a point near k = (0.55, 0, 0) too.", "Electrons, whose edge lies at the zone-boundary point k = (0.5, 0.5, 0): 37.7 mₑ along a, 48.0 along c and 620 along b, with a harmonic mean of 61. Their band comes within 0.02 eV of that edge at a point near k = (0.55, 0, 0), where the gap counts as direct. Their density-of-states mass, with all bands and valleys, is 35.5 mₑ. At the edge's own wavevector, the next band lies 0.04 eV higher. Among the states within 0.1 eV of the edge, that vertical distance falls to about 0.03 eV.", "HSE06 puts the conduction bottom at zone-boundary point k = (0.5, 0.5, 0.5), so the electrons' masses may differ from these.", "The conduction band may be cerium's 4f, which r²SCAN misplaces.", "The remaining notes are on the crystal's structure and ground state.", "At its size, the gap in r²SCAN is typically 20 to 40% too narrow, by our tests, and can be under half the real one.", "Its Ce comes out tetravalent, with no moment, which is doubtful in a compound without N, O, F or Cl: in our tests Ce was trivalent in all 30 such compounds that had a gap and a measured structure, though most of their formulas ask for that. So the real crystal, if it exists, may have moments on Ce, and then a narrower gap or none, whatever the method's usual error."], "on_the_method": {"known_error": "We have no test on bands as narrow as its electrons', whose masses depend strongly on the functional, and whose real carriers often hop as small polarons."}}, "run_times": {"this_property": ["r²SCAN single point with band energies, 3 runs (6 atoms, 160 k-points): from 11 s (bands at 80 k-points) to 19 s (bands at 79 k-points) on 4 vCPUs (Intel Xeon), summing to 41 s.", "r²SCAN single point with band energies, 4 runs (6 atoms, 160 k-points): from 6 s to 12 s (both of those: bands at 320 k-points) on 16 vCPUs (Intel Xeon), summing to 32 s.", "BoltzTraP2, band interpolation and Boltzmann transport (6 atoms, 9 bands, 656 irreducible k-points): 31 s on 4 vCPUs (Intel Xeon).", "Together these used 13 vCPU-minutes."]}}